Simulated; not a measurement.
{"formula": "VNiAl", "space_group": "Cmcm", "property": "orbital make-up of the electronic states", "method": {"name": "r²SCAN, with Löwdin's projections of the states", "program": "our DFT code", "known_error": "In our tests on 61 crystals, our DFT code and VASP agreed within 0.05 eV on a centre and 1 point on a share nine times in ten, but another choice of orbitals often changes a share by 10 to 60% of itself, and typically moves a centre by 0.1 eV, or by 0.3 for an early metal's d and 0.7 for a metal's p."}, "notes": ["Our DFT code projects the states on free atoms' orbitals, made orthogonal by Löwdin's method, and our own script averages over energy, so counts and shares are approximate.", "A shell's centre is the mean energy of the middle 80% of its filled states, over all its element's atoms, and its marks are the means around their 10% and 90% points. Its count includes its share of the bonds, so a formally empty shell has one too.", "Energies are from the Fermi level, and states are counted down to −12 eV, or −17 for V 3d and Al 3p. A shell may have gaps between its marks, so its centre is a mean and needn't be a level. Weight in a distant band can pull a mark far out, and the centre too.", "Densities of states are of both spins, and are converged to about 5%, except beside narrow peaks and in dips. Those at the Fermi level are averaged over about 0.1 eV, so beside a steep edge they take in its tail.", "The rest of the states lies in shells that aren't named, such as most elements' outer s, or in no orbital, as between the atoms. Most metals' empty p shells aren't projected on, so their neighbours' counts and shares take in part of that weight.", "The remaining notes are on the crystal's structure and ground state.", "r²SCAN can give a metal moments that are too large, or that the real one lacks, and can choose the wrong order."], "structure": {"cell": {"a": 3.05, "b": 12.519, "c": 3.914}, "sites": [["V", "4c", 0, 0.2459, 0.25], ["Ni", "4c", 0, 0.5808, 0.25], ["Al", "4c", 0, 0.921, 0.25]], "relaxed_in": "r²SCAN", "starting_structure": "a calculated one from the Alexandria database"}, "values": {"filled_shells": {"V 3d": {"electrons_per_atom": 4.0, "centre_eV": -1.7, "lower_mark_eV": -3.7, "upper_mark_eV": -0.4}, "Ni 3d": {"electrons_per_atom": 8.9, "centre_eV": -2.38, "lower_mark_eV": -3.7, "upper_mark_eV": -1.1}, "Al 3p": {"electrons_per_atom": 2.5, "centre_eV": -3.86, "lower_mark_eV": -7.5, "upper_mark_eV": -1.0}}, "states_at_the_fermi_level_per_eV_per_atom": 0.85, "mean_states_per_eV_per_atom_in_ranges_from_the_fermi_level": {"−1.5 to 0 eV": 0.95, "−0.3 to 0 eV": 0.81, "0 to 0.3 eV": 0.65, "0 to 1.5 eV": 0.47}, "shares_at_the_fermi_level_percent": {"V 3d": 49, "Ni 3d": 31, "Al 3p": 12, "the rest": 9}, "states_at_the_fermi_level_per_eV_per_atom_of_its_element": {"V 3d": 1.24, "Ni 3d": 0.78, "Al 3p": 0.3}}, "ground_state": {"method": "r²SCAN", "program": "our DFT code", "energy_above_hull_meV_per_atom": 29, "magnetic_order": "antiferromagnetic"}, "notes_on_the_results": {"notes": ["Within 1.5 eV of the Fermi level the density of states, per eV and atom and averaged over about 0.1 eV, is highest (1.46) at −1.05 eV. Within 1.5 eV of the Fermi level it is lowest (0.33) at +1.10 eV."]}, "run_times": {"this_property": ["Our DFT code, r²SCAN single point with density of states (6 atoms, 1,296 k-points, 8,228-point k-mesh for the density of states, spin-polarised): 2.1 min on 16 vCPUs (AMD EPYC)."]}}